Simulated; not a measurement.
{"series": "Na through openings in monolayer GaS", "what_changes": "the opening", "about": "These values are gathered from the members' own records, and the series may have further members that aren't given here. A pair of members is compared in the methods that have both. The methods disagree on it if two put it in opposite orders, each by more than any stated margin, and it's otherwise too close to tell if one is within that margin. Signs are counted likewise. A percentage is null where the mean size is within the margin. Agreement between methods doesn't show that they're right.", "quantities": [{"quantity": "the barrier for one neutral atom to pass through, from where it lands on the upper face (0 where it falls into the opening; a low one can hide a deep trap, as it leaves out the energy to get away), in eV", "methods_and_checks": ["Plane-wave PAW DFT in our DFT code, on a neutral, free-standing sheet. r²SCAN+rVV10 (in TaS₂ and NbS₂, rev-vdW-DF2) relaxed the minima and paths, which the learned potential PET-MAD-S 1.6 proposed, and the other functionals are single points at its structures. The barriers are unchecked, as we found no measured one for a metal's passage through a known opening. Against related measurements, mostly on supported sheets or bulk crystals, r²SCAN+rVV10 missed two of our marks. Taking a top under the free atom's energy plus 0.3 eV as passable, it gave 4 of 5 reported outcomes (3 of them inferred with DFT's help), but not the only one that was blocked, Au at bilayer silica. For K on graphene it gave a binding 46% (0.46 eV) stronger, and a height just over 7% lower, than those on graphite, against marks of 25% and 7%. It met our marks on 6 bond lengths in graphene's holes (1.2% off on average; 4 are EXAFS fits of N-doped carbon powders) and on adatoms' sites and magnetism (5 of 6 right, but not Co's site). The search can miss a lower path or minimum. A second one, with other random starts and twice the effort, moved 5 of 58 random cases' barriers by over 0.1 eV: one down by 0.4 eV (53%), and four up by 8 to 14%. Another learned potential led DFT to a barrier over 0.1 eV lower in 2 of 27 (by 4 to 5%), and to such a deeper minimum in 1 of 28 (by 7% of its binding). Cells about twice as large moved 10 barriers by 0.05 eV on average (1.5% of their mean, but 45% of the smallest), and their binding energies by up to 7%, though the cases that depend most on the k-mesh weren't among them. In 4 cases VASP, on the same structures, differed by up to 0.02 eV in the barrier (at most 8%) and up to 0.13 eV in the binding energy (29% of that one)."], "members": [{"member": "no defect", "r²SCAN+rVV10": 2.29, "HSE06+rVV10": 2.31, "rev-vdW-DF2": 2.28, "RPBE": 2.29}, {"member": "one S vacancy in the upper face", "r²SCAN+rVV10": 3.14, "HSE06+rVV10": 3.1, "rev-vdW-DF2": 2.95, "RPBE": 3.02}], "agreement": {"margin": 0.1, "all methods": {"on_each_member's_sign": {"agree": 2, "disagree": 0}, "on_each_pair's_order": {"agree": 1, "disagree": 0}}, "HSE06+rVV10 against r²SCAN+rVV10": {"on_each_member's_sign": {"agree": 2, "disagree": 0}, "on_each_pair's_order": {"agree": 1, "disagree": 0}, "mean_difference": -0.01, "mean_absolute_difference_as_percent_of_the_mean_size": 1.1, "mean_absolute_difference_in_changes_between_members_as_percent_of_their_mean_size": 7.1}, "rev-vdW-DF2 against r²SCAN+rVV10": {"on_each_member's_sign": {"agree": 2, "disagree": 0}, "on_each_pair's_order": {"agree": 1, "disagree": 0}, "mean_difference": -0.1, "mean_absolute_difference_as_percent_of_the_mean_size": 3.7, "mean_absolute_difference_in_changes_between_members_as_percent_of_their_mean_size": 21.2}, "RPBE against r²SCAN+rVV10": {"on_each_member's_sign": {"agree": 2, "disagree": 0}, "on_each_pair's_order": {"agree": 1, "disagree": 0}, "mean_difference": -0.06, "mean_absolute_difference_as_percent_of_the_mean_size": 2.2, "mean_absolute_difference_in_changes_between_members_as_percent_of_their_mean_size": 14.1}}}, {"quantity": "the atom's binding energy in the deepest minimum that was found at the opening with the sheet's atoms in their places, from the free atom (positive where it binds), in eV", "methods_and_checks": ["Plane-wave PAW DFT in our DFT code, on a neutral, free-standing sheet. r²SCAN+rVV10 (in TaS₂ and NbS₂, rev-vdW-DF2) relaxed the minima and paths, which the learned potential PET-MAD-S 1.6 proposed, and the other functionals are single points at its structures. The barriers are unchecked, as we found no measured one for a metal's passage through a known opening. Against related measurements, mostly on supported sheets or bulk crystals, r²SCAN+rVV10 missed two of our marks. Taking a top under the free atom's energy plus 0.3 eV as passable, it gave 4 of 5 reported outcomes (3 of them inferred with DFT's help), but not the only one that was blocked, Au at bilayer silica. For K on graphene it gave a binding 46% (0.46 eV) stronger, and a height just over 7% lower, than those on graphite, against marks of 25% and 7%. It met our marks on 6 bond lengths in graphene's holes (1.2% off on average; 4 are EXAFS fits of N-doped carbon powders) and on adatoms' sites and magnetism (5 of 6 right, but not Co's site). The search can miss a lower path or minimum. A second one, with other random starts and twice the effort, moved 5 of 58 random cases' barriers by over 0.1 eV: one down by 0.4 eV (53%), and four up by 8 to 14%. Another learned potential led DFT to a barrier over 0.1 eV lower in 2 of 27 (by 4 to 5%), and to such a deeper minimum in 1 of 28 (by 7% of its binding). Cells about twice as large moved 10 barriers by 0.05 eV on average (1.5% of their mean, but 45% of the smallest), and their binding energies by up to 7%, though the cases that depend most on the k-mesh weren't among them. In 4 cases VASP, on the same structures, differed by up to 0.02 eV in the barrier (at most 8%) and up to 0.13 eV in the binding energy (29% of that one)."], "members": [{"member": "no defect", "r²SCAN+rVV10": 0.87, "HSE06+rVV10": 0.81, "rev-vdW-DF2": 0.76, "RPBE": 0.49}, {"member": "one S vacancy in the upper face", "r²SCAN+rVV10": 1.94, "HSE06+rVV10": 1.81, "rev-vdW-DF2": 1.71, "RPBE": 1.45}], "agreement": {"margin": 0.1, "all methods": {"on_each_member's_sign": {"agree": 2, "disagree": 0}, "on_each_pair's_order": {"agree": 1, "disagree": 0}}, "HSE06+rVV10 against r²SCAN+rVV10": {"on_each_member's_sign": {"agree": 2, "disagree": 0}, "on_each_pair's_order": {"agree": 1, "disagree": 0}, "mean_difference": -0.095, "mean_absolute_difference_as_percent_of_the_mean_size": 6.8, "mean_absolute_difference_in_changes_between_members_as_percent_of_their_mean_size": 6.5}, "rev-vdW-DF2 against r²SCAN+rVV10": {"on_each_member's_sign": {"agree": 2, "disagree": 0}, "on_each_pair's_order": {"agree": 1, "disagree": 0}, "mean_difference": -0.17, "mean_absolute_difference_as_percent_of_the_mean_size": 12.1, "mean_absolute_difference_in_changes_between_members_as_percent_of_their_mean_size": 11.2}, "RPBE against r²SCAN+rVV10": {"on_each_member's_sign": {"agree": 2, "disagree": 0}, "on_each_pair's_order": {"agree": 1, "disagree": 0}, "mean_difference": -0.435, "mean_absolute_difference_as_percent_of_the_mean_size": 31.0, "mean_absolute_difference_in_changes_between_members_as_percent_of_their_mean_size": 10.3}}}]}